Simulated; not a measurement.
{"formula": "MnNi6Al5", "space_group": "Cmmm", "property": "altermagnetism and spin splitting", "method": {"name": "r²SCAN", "program": "dft", "known_error": "Its classing of a given order agreed with a second analysis for all 137 antiferromagnets in our tests, so it is as sure as the calculated order and structure."}, "notes": ["The remaining notes are on the crystal's structure and ground state.", "r²SCAN can give a metal moments that are too large, or that the real one lacks, and can choose the wrong order."], "structure": {"cell": {"a": 4.05, "b": 12.159, "c": 5.764}, "sites": [["Mn", "2a", 0, 0, 0], ["Ni", "4l", 0, 0.5, 0.2556], ["Ni", "8n", 0, 0.1687, 0.2514], ["Al", "2d", 0, 0, 0.5], ["Al", "4i", 0, 0.3353, 0], ["Al", "4j", 0, 0.3331, 0.5]], "relaxed_in": "r²SCAN", "starting_structure": "a calculated one from the Alexandria database"}, "values": {"is_altermagnet": false, "largest_spin_moment_within_a_sphere_μB": 3.68}, "ground_state": {"method": "r²SCAN", "program": "dft", "energy_above_hull_meV_per_atom": 10, "magnetic_order": "antiferromagnetic"}, "notes_on_the_results": {"notes": ["In the calculated order, spins are parallel out to 4.05 Å, and opposed in all of the Mn–Mn pairs at 5.76 Å and in all at 6.41 Å. The real crystal's pattern can be another.", "It isn't an altermagnet, since a translation takes one spin's atoms to the other's, which makes the two spins' bands the same at every k-point. None of the orders that were searched is one."]}}